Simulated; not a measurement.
{"formula": "Ag2CuAsO4", "space_group": "P1", "property": "Pockels effect", "method": {"name": "r²SCAN perturbation theory for χ⁽²⁾, the Raman tensors, the Born charges and the vibrations at Γ, in a clamped cell at 0 K and at low optical frequency", "program": "The DFT code, with our own scripts for combining those by Veithen, Gonze and Ghosez's formula", "known_error": "In our tests on three crystals whose gaps in r²SCAN are under 1.5 eV, CdSe's r was 0.9 times the measured one, GaAs's 1.4 times, and CuCl's had the wrong sign."}, "notes": ["r is in Voigt's notation, with x along a and y in the plane of a and b. Symmetry gives the entries that aren't listed, and all change sign in the inverted crystal.", "Each largest value is over all polarisations of the light and directions of the field. The field's sense, which isn't given, is the one that makes r positive, and its parts' signs follow that.", "A field E changes the refractive index n by −n³rE/2.", "Copper's filled 3d levels lie too high in r²SCAN, which often makes the gap far too narrow, so the electrons' response may be several times too large.", "The electrons' and the ions' parts are given for the six largest entries only.", "The remaining notes are on the crystal's structure and ground state.", "r²SCAN binds monovalent Cu in oxides too weakly against divalent Cu and the metal, by about 0.1 eV for each Cu atom in our test against measurement. So it makes Cu₂O unstable against CuO and Cu, though the real one is stable.", "r²SCAN puts Cu's and Ag's filled d levels too high, so such a compound's gap is typically 0.8 to 1.5 eV too narrow, and can close."], "values": {"largest_r_pm_per_V": 21.8, "largest_n3r_pm_per_V": 347, "largest_n3r_over_the_permittivity_along_the_field_pm_per_V": 31.1, "of_the_largest_r": {"light_polarised": "at θ = 67° from z and φ = −21° from x", "field": "at θ = 64° from z and φ = −18° from x", "electrons_part_pm_per_V": 26.7, "ions_part_pm_per_V": -4.94, "clamped_permittivity_along_the_field": 11.1, "vibrations_that_give_most": [{"frequency_cm-1": 81, "part_pm_per_V": -1.43, "kinetic_energy": "76% on Ag and 19% on O"}, {"frequency_cm-1": 106, "part_pm_per_V": -1.11, "kinetic_energy": "30% on Cu, 30% on Ag, 28% on O and 12% on As"}, {"frequency_cm-1": 120, "part_pm_per_V": -0.95, "kinetic_energy": "33% on Ag, 31% on O and 25% on Cu"}]}, "of_the_largest_n3r": {"light_polarised": "at θ = 75° from z and φ = −24° from x", "field": "at θ = 70° from z and φ = −21° from x", "refractive_index": 2.526, "r_pm_per_V": 21.5, "electrons_part_pm_per_V": 26.5, "ions_part_pm_per_V": -5.04, "vibrations_that_give_most": [{"frequency_cm-1": 106, "part_pm_per_V": -1.2, "kinetic_energy": "30% on Cu, 30% on Ag, 28% on O and 12% on As"}, {"frequency_cm-1": 81, "part_pm_per_V": -1.12, "kinetic_energy": "76% on Ag and 19% on O"}]}, "r_pm_per_V": {"r11": 18.3, "r53": 12.0, "r62": 8.72, "r31": 8.22, "r22": -6.73, "r42": -5.26, "r23": -4.56, "r61": -4.0, "r63": -3.6, "r33": -3.35, "r52": -3.34, "r21": 2.55, "r32": 1.71, "r43": -1.69, "r51": 1.43, "r41": -1.4, "r12": 0.42, "r13": 0.18}, "electrons_parts_pm_per_V": {"r11": 24.6, "r53": 15.3, "r62": 9.29, "r31": 16.5, "r22": -12.3, "r42": -6.21}, "ions_parts_pm_per_V": {"r11": -6.31, "r53": -3.34, "r62": -0.57, "r31": -8.3, "r22": 5.54, "r42": 0.95}, "refractive_indices_for_light_polarised": {"at θ = 28° from z and φ = −83° from x": 2.424, "at θ = 76° from z and φ = 34° from x": 2.493, "at θ = 66° from z and φ = 130° from x": 2.598}}, "structure": {"cell": {"a": 4.998, "b": 5.058, "c": 5.294, "alpha": 63.7, "beta": 64.95, "gamma": 85.22}, "sites": [["Ag", "1a", 0, 0, 0], ["Ag", "1a", 0.1661, 0.7502, 0.5344], ["Cu", "1a", 0.3814, 0.6061, 0.9755], ["As", "1a", 0.7407, 0.3126, 0.4837], ["O", "1a", 0.0924, 0.2628, 0.2618], ["O", "1a", 0.5272, 0.9908, 0.6308], ["O", "1a", 0.6147, 0.5976, 0.2576], ["O", "1a", 0.753, 0.3794, 0.7667]], "relaxed_in": "r²SCAN", "starting_structure": "a calculated one from the Alexandria database"}, "ground_state": {"method": "r²SCAN", "program": "dft", "energy_above_hull_meV_per_atom": 71, "magnetic_order": "none"}, "notes_on_the_results": {"notes": ["The electrons' response keeps r²SCAN's own gap, which is about 0.4 eV on its k-mesh, though a mesh can miss the band edges. The cell is clamped, as above its acoustic resonances, so the part that a piezoelectric strain adds is left out.", "The ratio of n³r to the clamped permittivity along the field is largest for about the same light and field as n³r. That permittivity is 11.1."]}, "run_times": {"this_property": ["r²SCAN DFPT Raman tensors and χ⁽²⁾ with their ground state (8 atoms, 5×5×5 k-mesh, 8×8×8 k-mesh for the density and further k-points of its own for the field's response): 8.8 min on 16 vCPUs (AMD EPYC).", "r²SCAN DFPT Γ-point phonons, permittivity and Born charges with their ground state (8 atoms, 216 k-points, further k-points of its own for the field's response): 1.9 min on 16 vCPUs (AMD EPYC).", "Together these used 2.9 vCPU-hours."]}}